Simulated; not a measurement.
{"formula": "Sr2Nb2O7", "space_group": "Cmc2_1", "property": "the electronic and static permittivities, Born charges and optical vibrations at Γ", "method": {"name": "the dielectric response, starting from the crystal as relaxed in r²SCAN", "program": "our DFT code", "run_in": "r²SCAN", "as_run": ["Our DFT code calculated the response to a field and the vibrations at Γ by perturbation theory in r²SCAN, for the relaxed crystal."], "by_quantity": ["birefringence: r²SCAN, of the electrons alone, at long wavelengths; in size", "refractive index: r²SCAN, of the electrons alone, at long wavelengths"], "in_general": "Perturbation theory gives the electronic permittivity and, except in most magnets, the Born charges. Where it can't take the ground state's functional, another stands in. Harmonic vibrations give the ions' part. Against measurements, r²SCAN's electronic permittivity was typically 5% off (HSE06's 2%), at worst 31% high or 66% low, and the top frequency 3%. Across 120 crystals, r²SCAN's static permittivity was typically 4% off below 20, and 21% above. Our DFT code gives the electrons' response and force constants. A repeat uses VASP. Our own scripts take slopes where runs give only forces or Berry phases, impose symmetry and sum rules, find the modes, and apply Gonze and Lee's formulas."}, "notes": ["Our DFT code calculated the response to a field and the vibrations at Γ by perturbation theory in r²SCAN, for the relaxed crystal."], "values": {"electronic_permittivity": 4.36, "static_permittivity": 48.7, "refractive_index": 2.087, "birefringence": 0.129, "lowest_optical_vibration_at_Γ_in_cm⁻¹": 49, "highest_vibration_at_Γ_without_the_longitudinal_shift_in_cm⁻¹": 859, "highest_vibration_at_Γ_with_the_longitudinal_shift_in_cm⁻¹": 867}, "structure": {"cell": {"a": 3.961, "b": 26.878, "c": 5.736}, "sites": [["Sr", "4a", 0, 0.0515, 0], ["Sr", "4a", 0, 0.2078, 0.4339], ["Nb", "4a", 0, 0.3383, 0.4677], ["Nb", "4a", 0, 0.4418, 0.9989], ["O", "4a", 0, 0.0486, 0.5266], ["O", "4a", 0, 0.1508, 0.0029], ["O", "4a", 0, 0.2855, 0.6798], ["O", "4a", 0, 0.3001, 0.2057], ["O", "4a", 0, 0.3895, 0.7949], ["O", "4a", 0, 0.4073, 0.3028], ["O", "4a", 0, 0.4923, 0.7522]], "relaxed_in": "r²SCAN", "starting_structure": "a measured one from the Crystallography Open Database"}, "notes_on_the_results": {"notes": ["Electronic permittivity ε∞, with the ions held: 4.62 along a, 4.08 along b and 4.37 along c, with a mean of 4.36. Well below the gap and above the vibrations, the mean gives a refractive index of 2.087, and the birefringence is 0.129.", "Born charges in e, as means over directions, with their range over an element's sites: Sr +2.44 to +2.76, Nb +6.56 to +6.77, O −2.95 to −2.21.", "Static permittivity, with the ions free and the cell held: 78.5 along a, 32.6 along b and 35.1 along c, with a mean of 48.7. Of the 44.4 that the ions add to the mean, 12.5 comes from the vibration at 169 cm⁻¹ (kinetic energy 72% O and 20% Nb), 7.47 from that at 101 cm⁻¹ (53% Sr and 38% Nb) and 4.26 from that at 49 cm⁻¹ (41% Sr, 36% Nb and 23% O). The polar vibrations' mean frequency, weighted by what each adds and taken over inverse squares, is 92 cm⁻¹.", "Optical vibrations at Γ, without the longitudinal shift, run from 49 to 859 cm⁻¹, and number 63. The lowest one's kinetic energy is 41% Sr, 36% Nb and 23% O, and the highest one's 93% O. With the field that a long polar wave brings, the highest frequency in any direction is 867 cm⁻¹, and that vibration's kinetic energy is 86% O and 14% Nb."]}, "run_times": {"this_calculation": ["Our DFT code, r²SCAN DFPT Γ-point phonons, permittivity and Born charges with their ground state (22 atoms, 40 k-points, further k-points of its own for the field's response): 99 s on 16 vCPUs (Intel Xeon).", "Our DFT code, r²SCAN DFPT Γ-point phonons with their ground state (22 atoms, 189 k-points): 2.5 min on 16 vCPUs (AMD EPYC).", "Together these used 66 vCPU-minutes."]}}